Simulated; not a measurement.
{"fragment": "SiCl2", "formula": "SiCl2", "covered_by": "Si*, 14 in the cell, or 13.4 a nm²", "face": "δ-Ni₂Si(100)", "about": "Part of a network of reactions for the thermal atomic layer deposition of Ni2Si on itself. The slab was cut from the crystal at rev-vdW-DF2's lattice (a = 5.016, b = 3.715, c = 7.040 Å), and is 6.9 Å thick, with its lowest 44% of atoms held and Ni outermost. In rev-vdW-DF2 it had the lowest surface energy, by only 1 to 3%, of 57 endings of 9 low-index faces that aren't polar, each in its smallest cell, at chemical potentials midway between those of the film's equilibria with its two neighbouring solids. In rev-vdW-DF2's tests of this slab with Cl, CO and an adatom, a finer k-mesh than the energies' moved an energy of adsorption by up to 0.007 eV (0.5%), a wider cell (where the site was the same) by 0.009 eV (0.7%), and more held layers by 0.07 eV (5.0%), where the percentages are of those energies' mean size. The film is taken to be this form of the crystal, though it may grow in another, or be amorphous.", "method": "Plane-wave PAW DFT in our DFT code. rev-vdW-DF2 made the structures and vibrations, from starts that learned potentials proposed, and r²SCAN+rVV10, optB88-vdW and RPBE are single points on those structures. optB88-vdW is close kin to rev-vdW-DF2, so their agreement shows little. RPBE has no dispersion, so it binds large fragments too weakly, to the slab and to each other. A star marks what is adsorbed. Energies are electronic, with no zero-point energy unless they say so. PET-MAD ran with D3 dispersion. The slab is Ni48Si24, with its lowest 32 atoms held, in a cell of 1.05 nm² by 25 Å, with a dipole correction. Its k-mesh is 2×2 shifted for structures and 3×3 for energies, which are extrapolated from a Gaussian smearing of 0.2 eV. Each energy had a search for lower electronic states. rev-vdW-DF2's also tested for a magnet, and the other methods have spin only where it found one. In a bond or a structure the slab's atoms are marked (s) and the layer's (l), and z is from the slab's highest atom under the layer alone. Atoms count as bonded within 1.22 times the sum of their covalent radii plus 0.1 Å, and hollows of different stacking aren't told apart. Wavenumbers are with the slab held still, so by the reduced mass the stretch of a bond to one of its atoms is too low, by up to about half where that atom is much the lighter. The layer is held still too, so the stretch of a heavy atom's bond to one of its light atoms can be several times too low. The layer serves as the surface. Its atoms stay near their places in the lowest arrangement found in which all touch the slab, and none of the slab's moves by over about 1.8 Å. Each energy is taken against that layer alone. Whatever the equation names is added to the whole layer. Whether such a layer would form, or last at a process's temperature, isn't tested here.", "the_layer_alone_in_rev-vdW-DF2": {"copies_by_their_bonds": {"Si to 2 Ni": 4, "Si to 3 Ni and 2 Si": 4, "Si to 2 Ni and 1 Si": 2, "Si to 3 Ni and 1 Si": 2, "Si to 1 Ni": 2}, "contacts_of_bonding_length_between_copies": {"Si–Si": 18}}, "known_errors": ["Against 9 binding energies of H, O and small molecules on Ru, Rh and Ir, derived from measurements, the mean absolute error was 0.33 eV (29% of the mean size) in rev-vdW-DF2, 0.49 (43%) in r²SCAN+rVV10, 0.33 (29%) in optB88-vdW and 0.29 (25%) in RPBE. In rev-vdW-DF2, all of them were too strong. RPBE's error is mostly that of NH₃ and two alkanes, which it binds too weakly or not at all. In rev-vdW-DF2, 7 differences between them of over 0.2 eV (0.61 on average) were 25% off, and 100% had the right sign. So rev-vdW-DF2 missed our pass mark (0.2 eV and 25%, with differences under 50% off and 85% right in sign). Trends between faces are barely tested. No measured case had a halogen, a precursor or a large ligand, or was on Mo or a compound.", "That check is of clean faces. Among spectators only two values were checked, water's binding among O on Ru and CO's barrier to burning among O on Rh (with 0.44 of a layer, against the measured 0.5), and the mean absolute error was 0.18 eV (20% of the mean size) in rev-vdW-DF2, 0.33 (37%) in r²SCAN+rVV10, 0.18 (21%) in optB88-vdW and 0.27 (30%) in RPBE. These are too few for a pass.", "A lower arrangement may exist. A fragment that is no step's reactant has seldom had such a start.", "Of 161 random states and tops on covered faces, a search twice as long from another seed found one lower by over 0.1 eV for 29 (18%), by 1.12 eV at most, and only a higher one for 25. It found one for 1 of the 2 that had none.", "In 14 random cases with no spin in the narrower cells, VASP's r²SCAN+rVV10 gave the saddles' heights over their two ends within 0.008 eV of this program's on average (1.0% of their mean size), and 0.04 eV at worst."], "search": "The learned potential PET-MAD relaxed 112 starts, and then 64 changes to the lowest. Another learned potential relaxed the lowest again, with more starts. DFT relaxed 3 of the proposed structures.", "reaction": "SiCl2(g) → SiCl2*", "its_energy_eV": {"covered": {"rev-vdW-DF2": -2.41, "r²SCAN+rVV10": -3.08, "optB88-vdW": -2.38, "RPBE": -1.56, "range": "1.52 eV, 64% of their mean size (0.70 eV without RPBE)", "signs": "agree"}, "clean": {"rev-vdW-DF2": -2.7, "r²SCAN+rVV10": -3.21, "optB88-vdW": -2.56, "RPBE": -1.88}}, "rise_from_the_clean_face_eV": {"rev-vdW-DF2": 0.29, "r²SCAN+rVV10": 0.13, "optB88-vdW": 0.18, "RPBE": 0.31, "range": "0.18 eV, 79% of their mean size (0.16 eV without RPBE)", "signs": "agree"}, "in_rev-vdW-DF2": {"bonded": "Si to 2 Si", "bonded_on_the_clean_face": "Si to 3 Ni; Cl to 1 Ni", "bonds_to_the_slab_Å": {"Si2–Si(l)": [2.34, 2.35]}, "own_bonds_Å": {"Cl1–Si2": 2.09, "Si2–Cl3": 2.09}, "bader_charge_e": -0.25, "bader_charges_e": {"Cl1": -0.74, "Si2": 1.22, "Cl3": -0.74}, "work_function_eV": {"the_layer_alone": 4.92, "with_it": 4.95}, "wavenumbers_cm-1": "48 82 86 114 129 218 368 482 505", "structure_Å": "Cl1 0.00 0.00 3.64; Si2 0.95 -1.42 2.44; Cl3 2.08 -2.62 3.72; Si(l) 2.27 -0.32 0.84; Si(l) -0.63 -2.84 1.43"}, "doubts": ["Some of these results are doubtful; see the notes after them."], "notes_on_the_results": {"doubts": ["SiCl2* moves an atom of the slab or the layer by 1.4 Å, so it doesn't simply lie on the face as that was cut."]}, "run_times": ["a search for a fragment's layers with the learned potential PET-MAD (97 atoms): 3,870 s on 16 vCPUs (AMD EPYC).", "anneals by molecular dynamics, and relaxations with a learned potential, and not DFT (86 atoms): 100 s on one shared H100.", "relaxations with a learned potential, and not DFT, 2 runs (86 to 89 atoms): 1 to 12 s each on one shared H100.", "rev-vdW-DF2 relaxation of a slab in our DFT code, 8 runs (86 to 89 atoms): 56 to 210 s each on 16 vCPUs (AMD EPYC, Intel Xeon).", "rev-vdW-DF2 single point on a slab in our DFT code, with a search for lower electronic states, 4 runs (86 to 89 atoms): 45 to 583 s each on 16 vCPUs (AMD EPYC, Intel Xeon).", "a search for a fragment's poses with the learned potential PET-MAD (89 atoms): 1,368 s on 16 vCPUs (Intel Xeon).", "r²SCAN+rVV10 single point on a slab in our DFT code, with a search for lower electronic states, 2 runs (86 to 89 atoms): 115 to 278 s each on 16 vCPUs (AMD EPYC, Intel Xeon).", "optB88-vdW single point on a slab in our DFT code, with a search for lower electronic states, 2 runs (86 to 89 atoms): 66 to 67 s each on 16 vCPUs (Intel Xeon).", "RPBE single point on a slab in our DFT code, with a search for lower electronic states, 2 runs (86 to 89 atoms): 58 to 85 s each on 16 vCPUs (AMD EPYC, Intel Xeon).", "rev-vdW-DF2 force constants of an adsorbate by finite differences in our DFT code (89 atoms): 454 s on 16 vCPUs (Intel Xeon)."]}